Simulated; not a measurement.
{"formula": "CaScSn", "space_group": "P4/nmm", "property": "magnetic ground state among collinear orders", "method": {"name": "r²SCAN", "program": "dft", "known_error": "On metals with no moment on V to Ni or in an f shell in our tests, it told rightly whether a magnet has a net moment or is an antiferromagnet in 4 of 7, gave moments to 7 of 18 that have no magnetic order, and made weak magnets' moments several times too large. Its competing phases and elements may have used any of our builds. Put on one zero, their energies agreed within 0.13 meV per atom in nine of ten, but about one magnetic run in fifty ended in another state."}, "notes": ["The moments are spins alone, and a site's is that within a sphere whose radius is about 0.4 of its atom's shortest bond.", "The values with spin–orbit coupling rest on a further run, with no atom moved and the spins started along c. All the others leave it out.", "The polarisation is averaged over about 0.1 eV.", "r²SCAN can give a metal moments that are too large, or that the real one lacks, and can choose the wrong order."], "caution": "Some of these results are doubtful; see the notes after them.", "values": {"magnetic_order": "ferromagnetic", "kind_of_order_is_decided_in_this_method": true, "net_moment_μB_per_formula_unit": 1.0, "magnetisation_T": 0.14, "site_moments_μB": {"Ca": 0.08, "Sc": 0.51, "Sn": -0.04}, "spin_polarisation_at_fermi_level_percent": 96, "whole_band_gap_of_the_insulating_spin_eV": 0.47, "with_spin_orbit": {"sizes_of_spin_moments_μB": {"Sc": 0.51}, "net_spin_moment_μB_per_formula_unit": 1.0}, "without_it_on_the_same_k_points": {"sizes_of_spin_moments_μB": {"Sc": 0.51}, "net_spin_moment_μB_per_formula_unit": 1.0}, "list_of_orders": [{"order": "parallel spins", "energy_meV_per_magnetic_atom": 0}, {"order": "spins opposed in none of the Sc–Sc pairs at 3.28 Å and all at 8.00 Å", "energy_meV_per_magnetic_atom": 4.5}, {"order": "spins opposed in 1/4 of the Sc–Sc pairs at 3.28 Å and none at 8.00 Å (0.4 μB on Sc)", "energy_meV_per_magnetic_atom": 74}, {"order": "spins opposed in half of the Sc–Sc pairs at 3.28 Å and none at 8.00 Å (0.3 μB on Sc)", "energy_meV_per_magnetic_atom": 76}]}, "structure": {"origin_choice": 2, "cell": {"a": 4.634, "c": 8.002}, "sites": [["Ca", "2c", 0.25, 0.25, 0.3487], ["Sc", "2a", 0.75, 0.25, 0], ["Sn", "2c", 0.25, 0.25, 0.7594]], "relaxed_in": "r²SCAN", "starting_structure": "a calculated one from the Alexandria database"}, "ground_state": {"method": "r²SCAN", "program": "dft", "energy_above_hull_meV_per_atom": 12}, "notes_on_the_results": {"notes": ["By their coarse meshes of k-points, the list's energies can be several meV off.", "This is the lowest state found from ten collinear starts. The list's distances and energies, per Sc, are from rougher runs with fewer k-points, on the structure relaxed from parallel spins. With the full k-points, and relaxed only where that promised a gain, the best other state lies 4.7 meV per Sc higher. The list leaves out further states, from +77 up.", "It is a half-metal, with its gap in the minority spin."]}}